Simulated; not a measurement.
{"formula": "NiSeO3", "space_group": "C2/m", "property": "effective masses", "method": {"name": "r²SCAN+U+rVV10 without spin–orbit coupling or phonons, as the bare bands' conductivity masses, averaged over each edge's carriers at 300 K", "program": "The DFT code and BoltzTraP2 26.3.1"}, "notes": ["The layers lie in the ab plane.", "A carrier's mass is the harmonic mean over directions.", "The distance to the next band is the least at one k-point, among the states within 0.1 eV of the edge.", "The moments are held in their order, which a real crystal may have lost at 300 K. Another order, even of nearly the same energy, can halve or double a heavy mass.", "These masses can depend strongly on the U, and with the same U two codes differed by a quarter in one of our tests. Real carriers in such a crystal may hop as small polarons, which are left out.", "The remaining notes are on the crystal's structure and ground state.", "In our tests on oxides of divalent Mn or Ni, the gap in r²SCAN with a U was mostly too narrow, by up to 1.8 eV.", "r²SCAN+U+rVV10 can choose the wrong magnetic order, or give one to a crystal that really has none."], "caution": "Some of these results are doubtful; see the notes after them.", "structure": {"cell": {"a": 6.069, "b": 7.515, "c": 5.9, "beta": 106.21}, "sites": [["Ni", "4e", 0.25, 0.25, 0], ["Se", "4i", 0.2106, 0, 0.3448], ["O", "4i", 0.3392, 0, 0.1171], ["O", "8j", 0.0517, 0.1876, 0.2489]], "relaxed_in": "r²SCAN+U+rVV10 (U = 2.4 eV on Ni)", "starting_structure": "a calculated one from the Alexandria database"}, "values": {"electron_mass_mₑ": 1.8, "electron_masses_by_direction_mₑ": {"at 7° from [10−1]": 0.99, "at 9° from [101]": 2.7, "along b": 3.0}, "electron_mass_within_layers_mₑ": 1.7, "electron_density_of_states_mass_mₑ": 3.0, "effective_density_of_conduction_states_at_300_K_per_cm3": 1.3e+20, "distance_to_the_next_conduction_band_of_its_spin_eV": 0.21, "hole_mass_mₑ": 6.7, "hole_masses_by_direction_mₑ": {"at 3° from a": 4.5, "along b": 5.3, "at 3° from the normal to the ab plane": 27}, "hole_mass_within_layers_mₑ": 4.9, "hole_density_of_states_mass_mₑ": 9.1, "effective_density_of_valence_states_at_300_K_per_cm3": 6.9e+20, "distance_to_the_next_valence_band_of_its_spin_eV": 0.28}, "ground_state": {"method": "r²SCAN+U+rVV10", "program": "dft", "energy_above_hull_meV_per_atom": 90, "magnetic_order": "antiferromagnetic"}, "notes_on_the_results": {"notes": ["The magnetic cell is twice as large as the crystal's primitive cell. That folds the bands, so the next band can be the same one, brought from another wavevector.", "The remaining notes are on the crystal's structure and ground state.", "The crystal lies 90 meV per atom above another structure of this formula, one from the Materials Project in space group Pnma."], "on_the_method": {"known_error": "We have no test on magnets or on bands as narrow as its holes', whose masses depend strongly on the functional and the U, and whose real carriers often hop as small polarons."}}, "run_times": {"this_property": ["r²SCAN+U+rVV10 single point with band energies, 6 runs (20 atoms, 144 k-points, spin-polarised): from 21 s (bands at 1 k-point) to 51 s (bands at 320 k-points) on 16 vCPUs, summing to 4.1 min.", "BoltzTraP2, band interpolation and Boltzmann transport (20 atoms, 10 bands, 580 irreducible k-points): 6 s on 4 vCPUs (AMD EPYC).", "Together these used 66 vCPU-minutes."]}}